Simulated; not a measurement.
{"formula": "Rb2Np2O7", "space_group": "Imma", "property": "refractive index and optical absorption", "method": {"name": "r²SCAN by independent particles, moved to HSE06's gap, without excitons, local fields, phonons or spin–orbit coupling", "program": "dft", "known_error": "We have no test on magnets, and in our tests on 54 other crystals with direct gaps over 1.2 eV, it missed the refractive index measured below the gap by 3% on average."}, "notes": ["Spin–orbit coupling, which is left out, splits a partly filled f shell, and may change the gap and this spectrum markedly.", "The onsets share the error of HSE06's gap. We have no test on such magnets, and in our tests on four magnetic dioxides of actinides HSE06 missed the measured gap by 0.3 eV on average.", "The remaining notes are on the crystal's structure and ground state.", "A partly filled 5f shell has several states in r²SCAN, and a calculation can end in one that is up to 0.1 eV per atom above the lowest, with another gap and another ranking of the magnetic orders.", "The ground state's moments on neptunium are the spins alone, without the orbital moments that spin–orbit coupling brings. The real moments on neptunium, and their order, may be quite different, or they may vanish.", "r²SCAN puts the filled 5f levels of neptunium too high and the empty ones too low, so the real gap may be much wider than r²SCAN's, as it was by 1.5 to 2 eV in our tests of three dioxides.", "With spin–orbit coupling a gap in r²SCAN is usually too narrow, so it needn't be nearer the real one than the gap without.", "r²SCAN can choose the wrong magnetic order, or give one to a crystal that really has none."], "caution": "Some of these results are doubtful; see the notes after them.", "values": {"refractive_index_at_long_wavelengths": 1.99, "electronic_permittivity": 3.95, "refractive_index_at_589_nm": 2.05, "refractive_index_at_589_nm_by_polarisation": {"along a": 2.03, "along b": 2.07, "along c": 2.04}, "birefringence_at_long_wavelengths": 0.036, "birefringence_at_589_nm": 0.035, "abbe_number": 23, "onset_of_direct_absorption_at_1_per_μm_eV": 4.28, "onset_above_band_gap_eV": 0.8, "onset_of_direct_absorption_at_10_per_μm_eV": 4.5, "direct_absorption_at_589_nm_per_μm": 0, "efficiency_of_an_ideal_solar_cell_0.5_μm_thick_by_direct_absorption_percent": 0.1}, "structure": {"cell": {"a": 8.122, "b": 11.177, "c": 8.392}, "sites": [["Rb", "4a", 0, 0, 0], ["Rb", "4c", 0.25, 0.25, 0.25], ["Np", "4b", 0, 0, 0.5], ["Np", "4d", 0.25, 0.25, 0.75], ["O", "4e", 0, 0.25, 0.831], ["O", "8h", 0, 0.0804, 0.3101], ["O", "16j", 0.1966, 0.1221, 0.5844]], "relaxed_in": "r²SCAN", "starting_structure": "a guess, made by putting other elements into another crystal's structure, and relaxing or resizing it with learned potentials"}, "ground_state": {"method": "r²SCAN", "program": "dft", "energy_above_hull_meV_per_atom": 0, "magnetic_order": "ferrimagnetic"}, "notes_on_the_results": {"notes": ["Every transition is moved up by 2.01 eV, which makes the least direct gap 3.51 eV, as in HSE06. The band gap in HSE06 is 3.48 eV, and without phonons nothing is absorbed between the two.", "The transition across r²SCAN's least direct gap, at Γ, is forbidden or nearly so: its Kane energy 2|p|²/m is under 0.01 eV. The first transition at that point whose mean Kane energy is 1 eV or more lies 1.18 eV higher.", "Direct absorption that is under 1 per μm, but can still matter in a thick piece, begins at the least direct gap of 3.51 eV.", "The polarisations' onsets lie close together: their spread, from where one reaches 1 per μm to where all do, is 0.05 eV.", "Up to 11 eV, the mean ε₂, smoothed by 0.1 eV, has peaks of 4.5 at 4.8 eV and 3.8 at 7.2 eV.", "The shift exceeds the gap that it corrects, so the strength of the absorption near the edge is uncertain. Where that absorption is strong, the index is uncertain too, even at long wavelengths. In a magnet one shift for all transitions is crude, and those within an ion's own shell, which colour many such crystals, are missing. With Np, spin–orbit coupling could lower the edge by anything from almost nothing to about 1.2 eV, and no value from this spectrum is corrected for that. If p, d or f levels of Np form a band edge, spin–orbit coupling mixes them, which can brighten a weak or forbidden transition, though not one that parity forbids. r²SCAN misplaces the f levels of Np, so the transitions from or to them are unreliable."]}, "run_times": {"this_property": ["HSE06 single point with band energies, 2 runs (22 atoms, 3×3×3 k-mesh, bands at 5 k-points, spin-polarised): 4.2 to 9.7 min each on 16 vCPUs.", "PBEsol+U single point, 2 runs (22 atoms, 2×2×2 k-mesh, spin-polarised): 35 to 39 s each on 4 vCPUs (Intel Xeon).", "PBEsol+U search for the lowest filling of the orbitals (22 atoms, 2×2×2 k-mesh, spin-polarised, light settings): 31 s on 4 vCPUs (Intel Xeon).", "r²SCAN single point with independent-particle optics, 2 runs (22 atoms, 128 k-points, spin-polarised): 63 s (1 k-point for the optics, 82 empty bands) and 15 min (125 empty bands, k·p interpolation between the k-points) on 16 vCPUs (Intel Xeon).", "Together these used 8.1 vCPU-hours."]}}